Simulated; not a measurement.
{"reaction": "[Mn(H₂O)₆]²⁺ + C₆H₄N₃⁻ ⇌ [Mn(C₆H₄N₃)(H₂O)₅]⁺ + H₂O", "what": "Binding of C₆H₄N₃⁻, to give Mn(II) with 1 × benzotriazole, at a net charge of +1", "ligand": {"name": "benzotriazole", "as_a_neutral_molecule": "C₆H₅N₃", "SMILES_without_its_movable_protons,_and_with_its_donors_numbered": "c12ccccc1[n-:1][n:2][n:3]2"}, "about": "An equilibrium in water at 25 °C and infinite dilution, of the sort that decides what wet etches, cleans and polishes dissolve and keep in solution. A complex here has one central atom, and is given in its lowest form found, with whatever number of bound waters that has. Ions and ligands are crossed to fill series, so many of these species would really precipitate, polymerise or react further, or form too slowly to be seen, and none of that is considered.", "series": ["Binding of C₆H₄N₃⁻, to give M(II) with 1 × benzotriazole, at a net charge of +1", "Binding of L, with a charge of −1, to give Mn(II) with 1 × L, at a net charge of +1", "Binding of C₆H₄N₃⁻, to give Mn(II) with n × benzotriazole, at a net charge of +2 − n"], "method": {"solvent": "There are two models of the water, both inside a continuum. The fuller one gives each solute 12 explicit outer waters, beyond any that are bound to its centre. The other has no outer waters. The continuum has no hydrogen bonds, and hydrates small or highly charged ions too weakly, so without outer waters a reaction that neutralises charge is often too favourable by many powers of ten.", "structures": "The learned potential OrbMol-v2, with a cheap continuum and corrections from DFT, searched the number of bound waters, the donors, the protons' places, the shape and the conformation. The lowest forms were then relaxed in B3LYP-D4 by PySCF, in C-PCM water with SMD's radii, with def2-SVP on H to F, def2-TZVP on heavier atoms (less the main groups' f functions), and diffuse functions on N, chalcogens and halogens. They were ranked by their free energy in ωB97M-V, the main method, less 8 kJ/mol for each bound water, which is our estimate of its gain from outer waters. The lowest was given outer waters, as were any close second and any likely form with one or two more bound waters, which may last only among outer ones. The lowest of those was then taken, by that method and the potential's vibrations, or by DFT's own where those were in doubt. It's used in every method. The model with no outer waters uses the form from which that cluster was begun, which needn't be its own lowest. Except under its clusters, a species is described below as it is with no outer waters.", "outer_waters": "The learned potential searched about 250 arrangements of the outer waters on that form, and B3LYP-D4 relaxed the whole of the likeliest cluster in which the solute keeps its protons and ligands. Its vibrations are from one-sided differences of DFT's forces, less the potential's estimate of their anharmonic error. A solute X has the chemical potential of X(H₂O)₁₂, less that of (H₂O)₁₂ at a twelfth of the liquid's concentration. One minimum so stands for the liquid's many arrangements. Bound waters may come off as it relaxes, which leaves more than 12 outer ones, and those further ones are subtracted at water's own chemical potential. The solute's conformation isn't searched again among the waters, so it may keep an inner hydrogen bond that they would really open. A free ligand, or an ion with only water's ligands, usually has the mean of two or three independent searches. Any CCSD(T) value with outer waters is ωB97M-V's, plus what CCSD(T) changes in the reaction without them, in which each proton is for this counted as H₃O⁺ less H₂O. There is none if a species has another form among the waters.", "free_energies": "All methods share the terms for nuclear motion: a rigid rotor with B3LYP-D4's unscaled harmonic vibrations, from differences of its forces, with Grimme's free-rotor entropy for modes under about 100 cm⁻¹. Small imaginary wavenumbers, which waters' nearly free turns often give, count as real. The terms include the spin's multiplicity and the symmetry number, which for a complex and its clusters is that of its donors on the nearest ideal polyhedron, halved if it's chiral and its ligand isn't. A linear complex has the whole molecule's, if that is larger. Other forms, conformers and orbital degeneracy aren't counted. Solutes are at 1 mol/L, and water is the pure liquid.", "energies": "Final energies are single points by PySCF, in the def2-TZVPD basis with density fitting, in SMD's continuum of water at 25 °C, with SMD18's radii for Br and I and at least 2 Å for each metal. Elements past Kr have def2's scalar-relativistic core potentials, and there is no other relativity, no spin–orbit coupling and no counterpoise correction. The second continuum is C-PCM, with 1.2 times the van der Waals radii (1.32 Å for H, and at least 2.4 Å for metals) and no surface tensions. The values in a vacuum are on the same structures. There most ions with two or more negative charges don't bind their last electrons, which only the basis holds in. Open shells are unrestricted. Several fillings of the centre's open shell were tried where its levels lie close.", "water": "With outer waters, a water molecule's chemical potential is the step from (H₂O)₁₂ to (H₂O)₁₃, by the means of about 16 searches of each. Without them, it's that of one molecule in the continuum, at 55.34 mol/L.", "properties": "Charges, spins and Wiberg's bond orders are of ωB97M-V's orbitals in SMD, in intrinsic atomic orbitals that are built on the free atoms' Hartree–Fock orbitals. The frontier levels are that calculation's too, where the lowest empty one is often a diffuse state, and the dipole is about the centre of mass.", "tests": "Of 464 species that were searched again with twice the starts, 13 came out over 14 kJ/mol lower with outer waters, which is 2.5 powers of ten in a constant, and 13 as much higher. The largest fall was 25 kJ/mol. Of 925 searches of outer waters on ions that had several, 1 ended over 25 kJ/mol above their middle one, or the lower of two. Such a stray is left out, but wouldn't be noticed in a complex with a ligand, which nearly always has only one. In 189 reactions with no outer waters, ωB97M-V/def2-QZVPPD was 2.9 kJ/mol from the main method on average (4.2% of their free energies' mean size). In 189 reactions with no outer waters, ωB97M-V by Psi4 was 0.9 kJ/mol from the main method on average (1.3% of their free energies' mean size).", "runs": "The runs below include those on rival forms, whose warnings needn't apply to the forms that are used."}, "doubts": ["Some of these results are doubtful; see the notes after them."], "results": [{"model": "with 12 outer waters", "equation": "[Mn(H₂O)₆]²⁺ + C₆H₄N₃⁻ ⇌ [Mn(C₆H₄N₃)(H₂O)₅]⁺ + H₂O", "known_error": "Against 553 binding constants that were measured, or follow from measured constants, ωB97M-V's values with 12 outer waters were 2.5 powers of ten off on average (50% of their mean size), with a mean error of +1.8. The other methods' average misses were: PBE0-D3(BJ) 3.3, r²SCAN-D4 2.9, CCSD(T) 2.5 (on 131). Between like-charged cases that differ only in the ion or the ligand, the 2741 changes were off by 67% of their measured mean size, and 92% of the 1754 of a power of ten or more had the right sign. Within one oxidation state, the 2708 changes were off by 67% of their measured mean size, and 92% of the 1736 of a power of ten or more had the right sign. The check of ωB97M-V, whose marks were 2 powers of ten, 50% and 85%, was missed. For the 270 with a ligand that we class, like this one, as binding by one donor, the mean error was +0.3, with a standard deviation of 1.9. For the 137 with this case's charges, the mean error was +1.3, with a standard deviation of 2.0. For the 22 with this ion, the mean error was +1.9, with a standard deviation of 3.3. Too few have this ligand to give an error for those.", "scatter": "Independent searches of one solute's outer waters scatter by about 6 kJ/mol, which here is a standard deviation of about 1.4 in the value.", "log₁₀ K of binding": {"ωB97M-V": 1.6, "PBE0-D3(BJ)": 2.5, "r²SCAN-D4": 2.3}, "agreement": "The 3 methods agree in sign, and span 0.9, or 56% of ωB97M-V's value. They share the structures and the model of the water, whose errors aren't in that spread."}, {"model": "with no outer waters", "equation": "[Mn(H₂O)₆]²⁺ + C₆H₄N₃⁻ ⇌ [Mn(C₆H₄N₃)(H₂O)₅]⁺ + H₂O", "known_error": "Against 553 binding constants that were measured, or follow from measured constants, ωB97M-V's values with no outer waters were 9.3 powers of ten off on average (185% of their mean size), with a mean error of +9.3. The other methods' average misses were: PBE0-D3(BJ) 10.0, r²SCAN-D4 10.1, LC-ωPBE-D3(BJ) 10.4, CCSD(T) 9.1 (on 188). Between like-charged cases that differ only in the ion or the ligand, the 2741 changes were off by 121% of their measured mean size, and 93% of the 1754 of a power of ten or more had the right sign. Within one oxidation state, the 2708 changes were off by 120% of their measured mean size, and 93% of the 1736 of a power of ten or more had the right sign. The check of ωB97M-V, whose marks were 2 powers of ten, 50% and 85%, was missed. For the 270 with a ligand that we class, like this one, as binding by one donor, the mean error was +6.9, with a standard deviation of 5.1. For the 137 with this case's charges, the mean error was +7.7, with a standard deviation of 4.2. For the 22 with this ion, the mean error was +7.7, with a standard deviation of 5.3. Too few have this ligand to give an error for those.", "log₁₀ K of binding": {"ωB97M-V": 5.6, "PBE0-D3(BJ)": 6.9, "r²SCAN-D4": 6.6, "LC-ωPBE-D3(BJ)": 6.7}, "agreement": "The 4 methods agree in sign, and span 1.3, or 23% of ωB97M-V's value. They share the structures and the model of the water, whose errors aren't in that spread.", "in_another_continuum": {"ωB97M-V in C-PCM": 8.0}}], "free_energy's_parts_kJ_per_mol": {"ωB97M-V energy in a vacuum": -858.3, "ωB97M-V SMD solvation": 798.2, "B3LYP-D4 nuclear motion, with spin and symmetry": 28.3, "total with no outer waters": -31.7, "ωB97M-V change to the model with outer waters": 22.6, "total with 12 outer waters": -9.1}, "second_search": {"about": "The species were searched again, with twice the starts and other random numbers, and their outer waters once more. The record's other values are the first search's.", "equation": "[Mn(H₂O)₆]²⁺ + C₆H₄N₃⁻ ⇌ [Mn(C₆H₄N₃)(H₂O)₅]⁺ + H₂O", "ωB97M-V's log₁₀ K of binding": {"with 12 outer waters": 4.5, "with no outer waters": 5.7}, "ωB97M-V_free_energy_above_the_first_search's_form_with_no_outer_waters_kJ_per_mol": {"[Mn(H₂O)₆]²⁺": 0.8, "C₆H₄N₃⁻": -0.1, "[Mn(C₆H₄N₃)(H₂O)₅]⁺": -0.3}}, "species": [{"species": "[Mn(H₂O)₆]²⁺", "spin": "sextet", "spins_tried": ["sextet"], "ωB97M-V_⟨S²⟩": 8.752, "coordination_number": 6, "shape": "octahedral", "bonds_to_the_centre": [{"donor": "H₂O", "B3LYP-D4_lengths_Å": [2.21, 2.212, 2.213, 2.213, 2.215, 2.215], "ωB97M-V_bond_orders": [0.15, 0.15, 0.15, 0.15, 0.15, 0.15]}], "ωB97M-V_charges_e": {"Mn": 1.48, "H₂O, on average": 0.09}, "ωB97M-V_spin_on_the_centre": 4.81, "most_positive_proton": {"on": "O", "ωB97M-V_charge_e": 0.435, "B3LYP-D4_bond_length_Å": 0.971}, "ωB97M-V_levels_eV": {"highest filled": -10.016, "lowest empty": 0.285}, "ωB97M-V_dipole_D": 3.4, "ωB97M-V_SMD_solvation_energy_kJ_per_mol": -900.8, "B3LYP-D4_zero_point_energy_kJ_per_mol": 376.2, "symmetry_number": 24, "searched": {"relaxations by the learned potential": 264, "constitutions ranked by DFT": 10, "forms that DFT began to relax": 6}, "other_forms": [{"form": "[Mn(H₂O)₇]²⁺", "spin": "sextet", "shape": "capped trigonal prismatic", "donors": {"H₂O": 7}, "free_energy_above_it_with_no_outer_waters_kJ_per_mol": {"ωB97M-V": 15.7, "PBE0-D3(BJ)": 20.6, "r²SCAN-D4": 13.2, "LC-ωPBE-D3(BJ)": 22.6}}, {"form": "[Mn(H₂O)₅]²⁺", "spin": "sextet", "shape": "trigonal bipyramidal", "donors": {"H₂O": 5}, "free_energy_above_it_with_no_outer_waters_kJ_per_mol": {"ωB97M-V": 18.7, "PBE0-D3(BJ)": 15.2, "r²SCAN-D4": 19.7, "LC-ωPBE-D3(BJ)": 13.6}}], "forms_compared_with_outer_waters": {"about": "Each is from its own search, and as DFT left it. Their free energies are by ωB97M-V and the learned potential's vibrations, and are unsure by about 10 kJ/mol. ", "forms": [{"form": "[Mn(H₂O)₆]²⁺", "spin": "sextet", "shape": "octahedral", "donors": {"H₂O": 6}, "free_energy_kJ_per_mol": 0}, {"form": "[Mn(H₂O)₇]²⁺", "spin": "sextet", "shape": "capped trigonal prismatic", "donors": {"H₂O": 7}, "free_energy_kJ_per_mol": 14}]}, "its_clusters_with_outer_waters": [{"hydrogen_bonds_given_to_the_outer_waters": 12, "hydrogen_bonds_taken_from_them": 3, "ωB97M-V_charge_on_them_e": 0.6, "B3LYP-D4_bonds_to_the_centre_Å": {"H₂O": [2.188, 2.193, 2.224, 2.242, 2.256, 2.274]}, "ωB97M-V_chemical_potential_less_that_with_no_outer_waters_kJ_per_mol": -12.7}, {"hydrogen_bonds_given_to_the_outer_waters": 12, "hydrogen_bonds_taken_from_them": 4, "ωB97M-V_charge_on_them_e": 0.56, "B3LYP-D4_bonds_to_the_centre_Å": {"H₂O": [2.191, 2.219, 2.229, 2.239, 2.254, 2.256]}, "ωB97M-V_chemical_potential_less_that_with_no_outer_waters_kJ_per_mol": -19.8}]}, {"species": "C₆H₄N₃⁻", "spin": "singlet", "ωB97M-V_most_negative_donor's_charge_e": -0.39, "ωB97M-V_levels_eV": {"highest filled": -8.042, "lowest empty": 1.337}, "ωB97M-V_dipole_D": 9.48, "ωB97M-V_SMD_solvation_energy_kJ_per_mol": -246.2, "B3LYP-D4_zero_point_energy_kJ_per_mol": 244.1, "symmetry_number": 2, "searched": {"relaxations by the learned potential": 176, "constitutions ranked by DFT": 1, "forms that DFT began to relax": 2}, "its_clusters_with_outer_waters": [{"hydrogen_bonds_given_to_the_outer_waters": 0, "hydrogen_bonds_taken_from_them": 5, "ωB97M-V_charge_on_them_e": -0.36, "ωB97M-V_chemical_potential_less_that_with_no_outer_waters_kJ_per_mol": -1.6}, {"hydrogen_bonds_given_to_the_outer_waters": 0, "hydrogen_bonds_taken_from_them": 5, "ωB97M-V_charge_on_them_e": -0.35, "ωB97M-V_chemical_potential_less_that_with_no_outer_waters_kJ_per_mol": -9.4}, {"hydrogen_bonds_given_to_the_outer_waters": 0, "hydrogen_bonds_taken_from_them": 4, "ωB97M-V_charge_on_them_e": -0.36, "ωB97M-V_chemical_potential_less_that_with_no_outer_waters_kJ_per_mol": -2.5}]}, {"species": "[Mn(C₆H₄N₃)(H₂O)₅]⁺", "spin": "sextet", "spins_tried": ["sextet"], "ωB97M-V_⟨S²⟩": 8.752, "coordination_number": 6, "shape": "octahedral", "opposite_each_other": ["H₂O and H₂O", "H₂O and H₂O", "H₂O and ring N (like atom 2) of C₆H₄N₃"], "bonds_to_the_centre": [{"donor": "ring N (like atom 2) of C₆H₄N₃", "B3LYP-D4_lengths_Å": [2.191], "ωB97M-V_bond_orders": [0.2]}, {"donor": "H₂O", "B3LYP-D4_lengths_Å": [2.197, 2.231, 2.233, 2.256, 2.256], "ωB97M-V_bond_orders": [0.16, 0.14, 0.14, 0.14, 0.14]}], "ωB97M-V_charges_e": {"Mn": 1.46, "C₆H₄N₃": -0.74, "H₂O, on average": 0.06}, "ωB97M-V_spin_on_the_centre": 4.8, "most_positive_proton": {"on": "O", "ωB97M-V_charge_e": 0.436, "B3LYP-D4_bond_length_Å": 0.971}, "ωB97M-V_levels_eV": {"highest filled": -8.536, "lowest empty": 0.479}, "ωB97M-V_dipole_D": 15.06, "ωB97M-V_SMD_solvation_energy_kJ_per_mol": -318.0, "B3LYP-D4_zero_point_energy_kJ_per_mol": 567.6, "symmetry_number": 4, "searched": {"relaxations by the learned potential": 220, "constitutions ranked by DFT": 21, "forms that DFT began to relax": 9}, "other_forms": [{"form": "[Mn(C₆H₄N₃)(H₂O)₄]⁺", "spin": "sextet", "shape": "trigonal bipyramidal", "donors": {"ring N (like atom 1) of C₆H₄N₃": 1, "H₂O": 4}, "free_energy_above_it_with_no_outer_waters_kJ_per_mol": {"ωB97M-V": 12.3, "PBE0-D3(BJ)": 9.2, "r²SCAN-D4": 14.7, "LC-ωPBE-D3(BJ)": 6.4}}], "B3LYP-D4_harmonic_wavenumbers_cm⁻¹": "103i 21 31 44 51 74 78 81 97 100 103 111 122 156 169 193 222 245 262 269 273 286 290 321 326 336 343 345 449 451 475 477 488 494 497 565 590 641 715 774 796 802 818 827 882 921 983 1006 1020 1044 1130 1145 1238 1244 1278 1325 1347 1428 1476 1525 1570 1577 1578 1579 1581 1614 1669 3180 3189 3199 3203 3347 3356 3753 3754 3755 3804 3804 3829 3829 3831", "B3LYP-D4_atoms_Å": "Mn 0.000 0.000 0.000; C -0.915 3.961 1.318; C -0.877 5.119 2.127; C -1.693 6.174 1.755; C -2.537 6.103 0.607; C -2.586 4.975 -0.194; C -1.758 3.890 0.173; N -1.570 2.663 -0.386; N -0.676 2.050 0.376; N -0.254 2.775 1.402; H -0.231 5.175 3.006; H -1.696 7.090 2.351; H -3.161 6.966 0.361; H -3.232 4.921 -1.073; O 1.717 0.629 -1.282; O -1.577 -1.016 1.207; O 1.121 0.451 1.905; O -1.532 0.223 -1.641; O 0.734 -2.021 -0.451; H 1.751 1.577 -1.485; H 1.820 0.180 -2.137; H -2.491 -0.832 0.934; H -1.555 -0.840 2.162; H 2.090 0.442 1.860; H 0.862 1.398 2.040; H -1.783 1.174 -1.513; H -1.217 0.149 -2.555; H 1.688 -2.153 -0.574; H 0.441 -2.742 0.130", "its_clusters_with_outer_waters": [{"hydrogen_bonds_given_to_the_outer_waters": 8, "hydrogen_bonds_taken_from_them": 7, "ωB97M-V_charge_on_them_e": 0.2, "B3LYP-D4_bonds_to_the_centre_Å": {"ring N (like atom 2) of C₆H₄N₃": [2.237], "H₂O": [2.208, 2.211, 2.241, 2.272, 2.29]}, "ωB97M-V_chemical_potential_less_that_with_no_outer_waters_kJ_per_mol": -7.2}], "the_first_cluster's_B3LYP-D4_atoms_Å": "Mn 0.000 0.000 0.000; C -0.324 3.847 1.872; C -0.047 4.828 2.849; C -0.743 6.021 2.753; C -1.695 6.254 1.718; C -1.976 5.300 0.754; C -1.273 4.078 0.843; N -1.310 2.954 0.075; N -0.435 2.108 0.609; N 0.172 2.594 1.679; H 0.683 4.649 3.642; H -0.563 6.811 3.487; H -2.215 7.215 1.690; H -2.705 5.478 -0.039; O 1.683 0.613 -1.346; O -1.785 -0.824 1.005; O 1.321 0.174 1.863; O -1.372 0.113 -1.808; O 0.807 -2.042 -0.263; H 1.672 1.540 -1.722; H 1.828 0.021 -2.101; H -2.185 -1.604 0.546; H -1.780 -1.075 1.967; H 2.255 0.134 1.528; H 1.133 1.126 2.083; H -2.264 0.284 -1.429; H -1.194 0.933 -2.325; H 1.772 -2.138 -0.449; H 0.657 -2.638 0.522; O 0.603 -3.651 1.888; H 0.742 -3.028 2.640; H -0.321 -3.979 1.984; O -1.006 -2.636 -2.279; H -0.257 -2.597 -1.641; H -1.220 -1.686 -2.386; O -2.075 -4.212 2.087; H -2.482 -5.076 2.255; H -2.415 -3.908 1.211; O -3.509 1.031 -0.226; H -2.941 1.829 -0.175; H -3.086 0.420 0.413; O -1.872 -1.793 3.531; H -0.921 -1.768 3.781; H -2.014 -2.702 3.192; O -2.796 -3.022 -0.272; H -3.708 -2.972 -0.596; H -2.212 -2.989 -1.076; O 0.879 -1.676 3.775; H 1.109 -0.935 3.157; H 1.499 -1.626 4.517; O 1.562 3.097 -2.290; H 2.076 3.242 -3.098; H 0.615 3.089 -2.574; O 3.499 -2.575 -0.386; H 3.957 -2.823 -1.203; H 3.427 -3.405 0.155; O 3.037 -4.711 1.233; H 2.960 -5.568 0.788; H 2.115 -4.465 1.490; O -1.098 2.714 -2.656; H -1.336 2.897 -1.705; H -1.747 3.183 -3.201; O 3.690 0.041 0.538; H 3.765 -0.913 0.315; H 3.147 0.387 -0.202"}], "notes_on_the_results": {"doubts": ["[Mn(C₆H₄N₃)(H₂O)₅]⁺: It has an imaginary wavenumber of 103i cm⁻¹, which was counted as real, so it may not be a minimum."]}, "run_times": ["a search by a learned potential (OrbMol-v2, with a cheap continuum), with single points by B3LYP-D4 in C-PCM water in PySCF, 3 runs (3 to 22 atoms): 18 to 195 s each on 8 vCPUs (AMD EPYC).", "relaxation of the likeliest forms by B3LYP-D4 in C-PCM water, in PySCF, 3 runs (19 to 22 atoms): 229 to 999 s each on 8 vCPUs (AMD EPYC).", "a search by a learned potential (OrbMol-v2, with a cheap continuum), with single points and forces by B3LYP-D4 in C-PCM water in PySCF (22 atoms): 303 s on 8 vCPUs (AMD EPYC).", "relaxation of the likeliest forms by B3LYP-D4 in C-PCM water, in PySCF, 3 runs (3 to 13 atoms): 17 to 59 s each on 4 vCPUs (AMD EPYC, Intel Xeon).", "vibrations by B3LYP-D4 in C-PCM water, in PySCF, 3 runs (3 to 13 atoms): 5 to 371 s each on 4 vCPUs (AMD EPYC, Intel Xeon).", "def2-TZVPD single points in PySCF, in four functionals in SMD water, and in ωB97M-V also in C-PCM and a vacuum, 11 runs (3 to 22 atoms): 11 to 790 s each on 4 vCPUs (AMD EPYC, Intel Xeon).", "vibrations by B3LYP-D4 in C-PCM water, in PySCF, 8 runs (16 to 26 atoms): 174 to 1,553 s each on 16 vCPUs (AMD EPYC, Intel Xeon).", "a search of outer waters by a learned potential (OrbMol-v2, with a cheap continuum), 13 runs (49 to 68 atoms): 606 to 2,188 s each on 32 vCPUs (AMD EPYC, Intel Xeon).", "relaxation with outer waters by B3LYP-D4 in C-PCM water, in PySCF, 10 runs (49 to 58 atoms): 421 to 1,452 s each on 16 vCPUs (AMD EPYC, Intel Xeon).", "def2-TZVPD single points in PySCF, in three functionals in SMD water, 7 runs (49 to 55 atoms): 663 to 1,382 s each on 16 vCPUs (AMD EPYC, Intel Xeon).", "def2-TZVPD single points in PySCF, in three functionals in SMD water, 5 runs (58 to 65 atoms): 956 to 4,093 s each on 32 vCPUs (AMD EPYC, Intel Xeon).", "vibrations with outer waters by B3LYP-D4 in C-PCM water, in PySCF, 29 runs (49 to 65 atoms): 1,008 to 4,485 s each on 32 vCPUs (AMD EPYC, Intel Xeon).", "a search by a learned potential (OrbMol-v2, with a cheap continuum), with single points and forces by B3LYP-D4 in C-PCM water in PySCF, 3 runs (22 to 32 atoms): 251 to 1,611 s each on 16 vCPUs (AMD EPYC).", "relaxation of the likeliest forms by B3LYP-D4 in C-PCM water, in PySCF, 3 runs (29 to 32 atoms): 284 to 2,022 s each on 16 vCPUs (AMD EPYC, Intel Xeon).", "def2-TZVPD single points in PySCF, in four functionals in SMD water, and in ωB97M-V also in C-PCM and a vacuum, 8 runs (26 to 32 atoms): 958 to 1,250 s each on 8 vCPUs (AMD EPYC, Intel Xeon).", "vibrations by B3LYP-D4 in C-PCM water, in PySCF, 3 runs (29 to 32 atoms): 821 to 1,339 s each on 32 vCPUs (AMD EPYC, Intel Xeon).", "relaxation with outer waters by B3LYP-D4 in C-PCM water, in PySCF, 3 runs (65 to 68 atoms): 1,141 to 1,461 s each on 32 vCPUs (AMD EPYC, Intel Xeon).", "a search by a learned potential (OrbMol-v2, with a cheap continuum), with single points by B3LYP-D4 in C-PCM water in PySCF (13 atoms): 128 s on 16 vCPUs (AMD EPYC).", "def2-TZVPD single points in PySCF, in three functionals in SMD water (68 atoms): 1,825 s on 60 vCPUs (Intel Xeon)."]}